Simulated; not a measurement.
{"formula": "CaAg2Ga2", "space_group": "P4/nmm", "property": "plasma frequency and Fermi velocity", "method": {"name": "r²SCAN", "program": "The DFT code and BoltzTraP2 26.3.1", "known_error": "In our tests on 28 metals, its plasma frequencies missed the measured ones by 13% in the median and were mostly too high, most of all in the magnets Fe and FeSn, at 1.7 and 2.6 times the measured."}, "notes": ["BoltzTraP2 interpolated the bands from 4301 irreducible k-points. The sums over the Fermi surface are at 300 K, without spin–orbit coupling. The plasma frequency is Drude's, unscreened. All electrons are taken to have one mean free path λ, which isn't calculated. Correlations that make electrons heavier are left out."], "values": {"plasma_frequency_eV": 6.26, "rms_fermi_velocity_1e5_m_per_s": 8.15, "resistivity_times_mean_free_path_1e-16_ohm_m2": 10.6, "lowest_plasma_frequency_eV": 5.54, "highest_plasma_frequency_eV": 6.6, "resistivity_times_mean_free_path_along_best_axis_1e-16_ohm_m2": 9.38, "resistivity_times_mean_free_path_along_worst_axis_1e-16_ohm_m2": 14.3}, "structure": {"origin_choice": 2, "cell": {"a": 4.282, "c": 11.179}, "sites": [["Ca", "2c", 0.25, 0.25, 0.2507], ["Ag", "2a", 0.75, 0.25, 0], ["Ag", "2c", 0.25, 0.25, 0.6378], ["Ga", "2b", 0.75, 0.25, 0.5], ["Ga", "2c", 0.25, 0.25, 0.8641]], "relaxed_in": "r²SCAN", "starting_structure": "a calculated one from the Alexandria database"}, "ground_state": {"method": "r²SCAN", "program": "dft", "energy_above_hull_meV_per_atom": 76, "magnetic_order": "none"}, "notes_on_the_results": {"notes": ["The plasma frequency is 6.60 eV in the ab plane and 5.54 along c, with a root mean square of 6.26. On their own k-mesh, these sums have 0.46 states per eV and atom at the Fermi level.", "The resistivity times λ is 9.38 × 10⁻¹⁶ Ω m² in the ab plane and 14.3 along c, with a harmonic mean of 10.6."]}, "run_times": {"this_property": ["r²SCAN single point with band energies (10 atoms, 256 k-points, bands at 50 k-points): 26 s on 4 vCPUs (Intel Xeon).", "r²SCAN single point with band energies, 14 runs (10 atoms, 256 k-points): from 9 s (bands at 105 k-points) to 62 s (bands at 1,076 k-points) on 16 vCPUs, summing to 7.7 min.", "BoltzTraP2, band interpolation and Boltzmann transport, 5 runs (10 atoms): from 10 s (8 bands, 50 irreducible k-points) to 40 s (9 bands, 1,632 irreducible k-points) on 4 vCPUs (AMD EPYC), summing to 92 s.", "BoltzTraP2, band interpolation and Boltzmann transport (10 atoms, 10 bands, 4,301 irreducible k-points): 1.9 min on 32 vCPUs (AMD EPYC).", "Together these used 3.2 vCPU-hours."]}}